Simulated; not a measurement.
{"title": "Diffusion of La through Ti, by vacancies", "series": ["Guests in Ti, on the host's site", "La in elemental metals, on the host's site"], "method": "Plane-wave PAW DFT in our DFT code, in a neutral periodic cell of the ideal crystal, of fixed size, at 0 K, with no zero-point energy or spin–orbit coupling. The learned potential PET-OMat-S 1.0 proposed starting structures, and gives none of the values. r²SCAN relaxed them with quicker settings: a 2×2×2 k-mesh, a smearing of 0.2 eV, coarser grids, larger cores for a host's late metals, and plane waves that fade out around 390 eV. r²SCAN's energies are single points at those structures, on a 6×6×5 mesh (interpolated from a coarser one) with that cutoff at 390 eV and a search for lower electronic and magnetic states, and are extrapolated from a smearing of 0.1 eV to none. PBEsol, RPBE and optB86b-vdW gave single points on the coarse mesh, with spin only where r²SCAN has moments and with those structures stretched to each one's own lattice, and take r²SCAN's correction for the mesh.", "search": "The potential found 7 forms and tried 39 paths between them. r²SCAN then made 8 relaxations, screened the saddles that could matter by single points, and made 10 climbing-image elastic bands, from bent starts. No saddle's vibrations were calculated. The search allows one vacancy, within 5.2 Å of the guest, and at most one host atom on a wrong site, so it leaves out clusters of vacancies. This is diffusion through the perfect lattice, while in a real film grain boundaries are often much faster.", "definitions": "The migration barrier is the highest saddle of the lowest path found on which the guest can travel without end, over the defect's lowest form. The pair has to travel as a whole, so the vacancy must also get round the guest, or leave it and come back. A binding energy is positive where the two attract. The activation energies are the highest saddle over the lone guest on its site, with and without the cost of making the vacancy, and hold at low temperature while few guests are paired. But where a vacancy costs less than the binding energy, most guests on these sites are paired in equilibrium, so the one with equilibrium vacancies counts from the pair, and equals the migration barrier. Clusters aren't allowed for. A guest that prefers another sort of site has to pay that difference too. A removed host atom joins the host. A relaxation volume is by how much the defect would swell the crystal at a fixed shape (which the bulk modulus also assumes), and directions are on the conventional cell's three axes.", "known_errors": "Against measurements, the main method's activation energies were 7% off on average (0.23 eV, and at worst 32% too low, for Pt in Pt) for self-diffusion in 9 metals, and 6% off on average (0.22 eV, and at worst 17% too high, for Al in Zr) for 14 solutes in Ni, W, Ti and Zr. Differences between guests in one host were off by 0.28 eV, which is 74% of their mean size, and 10 of the 11 over 0.3 eV had the right sign. That misses our mark for the differences. The barrier wasn't checked apart from the other terms. In tests, a final mesh 1.6 times as dense moved 9 barriers by 0.01 eV on average (0.4% of their size, and 0.03 eV at most), and 21 vacancies' formation energies by 0.03 eV on average (1.4% of their size, and 0.13 eV at most). Cells of twice the size moved 14 barriers by 0.09 eV on average (3.0% of their size, and 0.39 eV at most), and 12 vacancies' formation energies by 0.07 eV on average (2.3% of their size, and 0.29 eV at most). VASP in our DFT code's place moved 7 barriers by 0.01 eV on average (0.3% of their size, and 0.02 eV at most), and 4 vacancies' formation energies by 0.01 eV on average (0.3% of their size, and 0.02 eV at most). The search can miss a lower path or form. Of 53 routes that a test searched again, twice as hard and with other potentials, 4 ended with a saddle or a resting form over 0.1 eV lower, and 2 with one that much higher, by up to 23% of the barrier. Binding energies are less sure in proportion. The denser mesh moved 7 of them by 0.03 eV on average (9% of their size, and 0.06 eV at most), and the larger cells moved 10 by 0.04 eV (10%, and 0.14 eV at most).", "host": {"name": "Ti", "structure": "hexagonal close-packed", "space_group": "P6_3/mmc (194)", "r²SCAN lattice constants, Å": [2.936, 2.936, 4.639], "r²SCAN bulk modulus, GPa": 117, "supercell": "96 sites, at least 11.74 Å from their images"}, "values": {"migration barrier, eV": {"r²SCAN": 1.26, "PBEsol": 1.19, "RPBE": 1.21, "optB86b-vdW": 1.19}, "vacancy's formation energy, eV": {"r²SCAN": 2.34, "PBEsol": 2.22, "RPBE": 2.08, "optB86b-vdW": 2.18}, "activation energy with equilibrium vacancies, eV": {"r²SCAN": 2.4, "PBEsol": 2.3, "RPBE": 2.23, "optB86b-vdW": 2.26}, "binding energy of the lowest pair, eV": {"r²SCAN": 1.21, "PBEsol": 1.11, "RPBE": 1.06, "optB86b-vdW": 1.11}, "activation energy at a fixed concentration of vacancies, eV": {"r²SCAN": 0.06, "PBEsol": 0.08, "RPBE": 0.15, "optB86b-vdW": 0.08}, "r²SCAN binding energy of a pair 5.05 Å apart, partly with the quicker settings, eV": -0.02, "the path's highest hop that moves the guest": {"in which": "an atom of Ti moves 2.73 Å and the guest moves 1.14 Å", "its top over the lowest pair, eV": {"r²SCAN": 1.26, "PBEsol": 1.19, "RPBE": 1.21, "optB86b-vdW": 1.19}}, "directions": "That barrier is for travel within the (0 0 1) plane or any equivalent. A vacancy that goes further than 5.2 Å from the guest wasn't tried, and might open more directions at that barrier.", "migration barrier in all three dimensions (an upper bound), eV": {"r²SCAN": 1.32, "PBEsol": 1.24, "RPBE": 1.26, "optB86b-vdW": 1.25}, "agreement": "r²SCAN, PBEsol, RPBE and optB86b-vdW put the migration barrier from 1.19 to 1.26 eV, a spread of 6% of r²SCAN's value."}, "rates": {"about": "Each is log₁₀ of a rate in s⁻¹, as ν exp(−E/kT) with that functional's energy. ν is 3.4 THz, the frequency in a sine-shaped well of the limiting hop's r²SCAN height, length and mass. That leaves out the entropy and the number of equivalent hops, which can add two or more decades, and an error of 0.1 eV is 0.75 decades at 400 °C.", "one pair's passages over the highest saddle": {"100 °C": {"r²SCAN": -4.5, "PBEsol": -3.6, "RPBE": -3.8, "optB86b-vdW": -3.5}, "400 °C": {"r²SCAN": 3.1, "PBEsol": 3.6, "RPBE": 3.5, "optB86b-vdW": 3.7}, "800 °C": {"r²SCAN": 6.6, "PBEsol": 6.9, "RPBE": 6.8, "optB86b-vdW": 7.0}}, "one guest atom's, with equilibrium vacancies": {"100 °C": {"r²SCAN": -19.8, "PBEsol": -18.5, "RPBE": -17.6, "optB86b-vdW": -18.0}, "400 °C": {"r²SCAN": -5.4, "PBEsol": -4.7, "RPBE": -4.2, "optB86b-vdW": -4.4}, "800 °C": {"r²SCAN": 1.3, "PBEsol": 1.7, "RPBE": 2.1, "optB86b-vdW": 1.9}}}, "the lowest form, in r²SCAN": {"form": "The guest lies off the sites, 1.47 Å from the nearest. Empty sites: Ti (1.5 Å from the guest), Ti (1.5 Å from the guest).", "guest's nearest atoms' distances, Å": {"Ti": [2.75, 2.76, 2.76, 2.93, 3.18, 3.18, 3.18, 3.18]}, "guest's moment, μB": 0.06, "relaxation volume, Å³": 3.6, "atoms around the guest (x y z from it, Å)": "Ti 0.00 2.75 0.00; Ti 0.01 -1.15 -2.51; Ti 0.01 -1.15 2.51; Ti 0.01 -2.93 0.00; Ti -1.42 1.61 -2.34; Ti -1.42 1.61 2.35; Ti 1.43 1.61 -2.34; Ti 1.43 1.61 2.35"}, "the highest saddle, in r²SCAN": {"on a hop in which": "an atom of Ti moves 2.73 Å and the guest moves 1.14 Å", "guest's nearest atoms' distances, Å": {"Ti": [2.84, 2.84, 2.92, 2.92, 3.07, 3.07, 3.15, 3.2, 3.27, 3.28, 3.28, 3.28]}, "guest's moment, μB": 0.02, "relaxation volume, Å³": 5.3, "atoms around the guest (x y z from it, Å)": "Ti -1.30 -2.49 -0.41; Ti -2.81 0.12 -0.41; Ti 0.33 2.05 2.06; Ti 1.94 -0.74 2.06; Ti 1.81 -2.45 -0.35; Ti -1.22 2.80 -0.36; Ti -1.31 -0.76 -2.76; Ti -0.67 -0.38 3.11; Ti 3.25 0.17 -0.35; Ti 1.77 2.73 -0.35; Ti 1.72 -0.71 -2.70; Ti 0.24 1.85 -2.70"}, "path": {"about": "Energies here are r²SCAN's with the quicker settings, over form A, which is the lowest with the final ones. These hops can be repeated without end, and each round advances the guest by 1.47 Å along [1 0 0] on average.", "forms": {"A": {"energy, eV": 0.0, "form": "The guest lies off the sites, 1.47 Å from the nearest. Empty sites: Ti (1.5 Å from the guest), Ti (1.5 Å from the guest)."}, "B": {"energy, eV": 0.01, "form": "The guest lies off the sites, 1.21 Å from the nearest. Empty sites: Ti (1.2 Å from the guest), Ti (1.7 Å from the guest)."}, "C": {"energy, eV": 1.13, "form": "The guest is on a site of Ti, 0.11 Å from its centre. Empty site: Ti (4.5 Å from the guest)."}}, "hops": [{"from": "B", "to": "C", "in which": "an atom of Ti moves 2.73 Å and the guest moves 1.14 Å", "top, eV": 1.32}, {"from": "C", "to": "B", "in which": "an atom of Ti moves 2.73 Å and the guest moves 1.14 Å", "top, eV": 1.32}, {"from": "B", "to": "B", "in which": "the guest moves 0.46 Å", "top, eV": 0.01}]}, "run_times": ["r²SCAN relaxation of the perfect supercell, in our DFT code (96 atoms): 96 s on 16 vCPUs (AMD EPYC).", "r²SCAN single points at the full cutoff, on the fine mesh with a search for lower electronic states, and on the coarse mesh, in our DFT code, 2 runs (95 to 96 atoms): 514 to 851 s each on 16 vCPUs (AMD EPYC).", "single points in PBEsol, RPBE, optB86b-vdW, in our DFT code, 2 runs (95 to 96 atoms): 118 to 123 s each on 8 vCPUs (AMD EPYC).", "relaxations of a reference crystal or molecule in each functional, in our DFT code, 4 runs (2 to 4 atoms): 6 to 21 s each on 8 vCPUs (AMD EPYC).", "a search for forms and paths with the learned potential PET-OMat-S 1.0, which only proposes structures (95 atoms): 184 s on 8 vCPUs (AMD EPYC).", "a stretch of the search for the lowest path, which is many r²SCAN relaxations and elastic bands, in our DFT code (95 atoms): 262 s on one H100.", "r²SCAN single points at the full cutoff, on the fine mesh with a search for lower electronic states, and on the coarse mesh, in our DFT code, 6 runs (95 to 96 atoms): 38 to 84 s each on one H100.", "single points in PBEsol, RPBE, optB86b-vdW, in our DFT code, 2 runs (95 to 96 atoms): 13 to 102 s each on one H100.", "a search for single sites' forms with the learned potential PET-OMat-S 1.0, which only proposes structures, 2 runs (95 to 96 atoms): 49 to 112 s each on 4 vCPUs (AMD EPYC).", "r²SCAN relaxations of one site, in our DFT code, 2 runs (95 to 96 atoms): 138 to 255 s each on 8 vCPUs (AMD EPYC, AMD EPYC 9755)."]}